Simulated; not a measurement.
{"material": "amorphous Si₀.₅Ta₀.₅O₁.₉₃N₀.₂₁ on GaN", "family": "amorphous insulators on GaN and silicon carbide", "design": {"channel": "GaN", "host": "Si", "guest": "Ta", "share": 0.5, "nitrogen": 0.1}, "what": "one cell of amorphous Si₀.₅Ta₀.₅O₁.₉₃N₀.₂₁", "formula": "Ta17N7O66Si17", "method": "Quenched from the melt with the learned potential PET-MAD, which also gave the vibrations, and relaxed with its cell in r²SCAN (our DFT code). The gap with vibrations is from one snapshot, so its difference from the gap at rest is noisy. A gap is at Γ. It passes over one filled level for every 20 anions, and up to as many empty ones that are spread over fewer than ten atoms. The optical permittivity is from r²SCAN in VASP.", "check_against_measurements": {"summary": "Barriers for holes were compared with 18 photoemission values from three groups, mostly of simple oxides on GaN. A change of insulator within one group's values was 0.63 eV off, against 1.03 eV for predicting no change, but among the metal oxides alone it was hardly better than predicting no change. Barriers for electrons failed the same check (1.6 eV off, no better than no change), and oxynitrides, the interface's own dipole and the other properties are unchecked.", "properties": {"barrier for holes": {"bar": "missed, with an error in a change of 0.63 eV, where 0.5 was allowed and predicting no change gives 1.03", "least_change_taken_as_resolved": "0.65 eV"}}, "failed": {"barrier for electrons": "an error in a change of 1.63 eV, against a bar of 0.50 and 1.60 for predicting no change"}}, "known_limit": "Against 12 measured cases on GaN and SiC, ten of this method's conduction edges were within about 0.8 eV, as often high as low. MgO's was about 3 eV too low, and that of an oxide of Al and Ti 1.5 eV too high. So a change in the barrier for electrons between insulators was no better than predicting none.", "caveats": ["By our own rule, a cell is partly crystallised if its cations' strongest Bragg peak is over half a perfect crystal's. Glassy ones have 0.15 to 0.4 of it, and some lie between.", "The hybrid's gaps of these glasses can miss those of real films by about 2 eV either way. Silica's is 9.9 eV against a measured 8.9 (Afanas'ev and Stesmans, 2000), and MgO's barriers on GaN are 2.3 eV for holes and 0.1 for electrons, against a measured 1.2 and 2.8 (Supardan and colleagues, 2019)."], "quench_ps": 14.4, "partly_crystallised": false, "density_g_cm3": 5.04, "optical_permittivity_zz": 3.293, "gap_ev": {"r2scan": 3.825, "hse06": 4.803, "dielectric_dependent_pbe0": 6.043, "dielectric_dependent_pbe0_with_vibrations": 5.905}, "cations": {"Si": {"anions_around": 4.0, "median_bond_angstrom": 1.627}, "Ta": {"anions_around": 5.059, "median_bond_angstrom": 1.929}}, "largest_force_left_ev_angstrom": 0.047, "structure_from_learned_potential": {"lattice_angstrom": [[11.564, 0.0, 0.0], [0.0, 11.564, 0.0], [0.0, 0.0, 11.564]], "sites_fractional": [["Ta", 0.6461, 0.85, 0.0967], ["Si", 0.863, 0.6717, 0.6757], ["Ta", 0.183, 0.9643, 0.0983], ["O", 0.0979, 0.4614, 0.4397], ["Si", 0.4762, 0.8785, 0.2722], ["O", 0.6204, 0.1107, 0.8166], ["Si", 0.5438, 0.1648, 0.7138], ["O", 0.5886, 0.572, 0.8843], ["O", 0.6479, 0.9631, 0.9768], ["O", 0.052, 0.4578, 0.808], ["O", 0.0411, 0.4011, 0.2263], ["Ta", 0.297, 0.4054, 0.0624], ["O", 0.7774, 0.9324, 0.176], ["O", 0.9586, 0.2637, 0.0583], ["O", 0.6843, 0.4236, 0.6475], ["O", 0.8492, 0.3555, 0.8813], ["O", 0.7485, 0.3535, 0.2116], ["N", 0.658, 0.5744, 0.3384], ["Si", 0.9699, 0.935, 0.4728], ["Ta", 0.9821, 0.1439, 0.6636], ["Si", 0.6562, 0.0992, 0.9502], ["Si", 0.7943, 0.9183, 0.648], ["O", 0.84, 0.9039, 0.5149], ["O", 0.9665, 0.1568, 0.851], ["O", 0.8354, 0.7627, 0.3133], ["O", 0.5629, 0.7056, 0.6813], ["O", 0.3287, 0.6947, 0.8936], ["Si", 0.0145, 0.3875, 0.0906], ["Ta", 0.0385, 0.9904, 0.8798], ["O", 0.193, 0.6564, 0.5132], ["O", 0.002, 0.6645, 0.6502], ["O", 0.7809, 0.1529, 0.976], ["O", 0.1398, 0.4006, 0.0255], ["N", 0.3279, 0.5817, 0.1068], ["O", 0.7699, 0.3198, 0.4604], ["O", 0.9142, 0.5345, 0.345], ["Ta", 0.8146, 0.2456, 0.3211], ["O", 0.9699, 0.9338, 0.3289], ["Ta", 0.3613, 0.3186, 0.3654], ["Ta", 0.5059, 0.8614, 0.6787], ["O", 0.4656, 0.0578, 0.6575], ["O", 0.3446, 0.2491, 0.0445], ["O", 0.1791, 0.8877, 0.8981], ["N", 0.3998, 0.4502, 0.9331], ["Ta", 0.9163, 0.5116, 0.8783], ["Ta", 0.4302, 0.1238, 0.1127], ["O", 0.5682, 0.1663, 0.0374], ["O", 0.2007, 0.2506, 0.3868], ["O", 0.5294, 0.7499, 0.0305], ["O", 0.7644, 0.752, 0.0313], ["Ta", 0.6193, 0.4549, 0.2372], ["O", 0.182, 0.799, 0.1071], ["O", 0.4985, 0.9656, 0.1573], ["O", 0.9194, 0.8858, 0.914], ["O", 0.7286, 0.1245, 0.3182], ["O", 0.4666, 0.263, 0.775], ["O", 0.9572, 0.6686, 0.9324], ["N", 0.3605, 0.7911, 0.277], ["O", 0.5965, 0.8077, 0.2529], ["O", 0.6289, 0.2101, 0.6125], ["Si", 0.8848, 0.8685, 0.2338], ["O", 0.3907, 0.8738, 0.7935], ["O", 0.8618, 0.0254, 0.702], ["Si", 0.1156, 0.7354, 0.6013], ["Ta", 0.1101, 0.1232, 0.3713], ["Ta", 0.7953, 0.6313, 0.3918], ["N", 0.8037, 0.5761, 0.7697], ["O", 0.8292, 0.8009, 0.7149], ["O", 0.3201, 0.0233, 0.0405], ["O", 0.4098, 0.2042, 0.4823], ["O", 0.8519, 0.2514, 0.6506], ["O", 0.515, 0.3704, 0.3259], ["Si", 0.9001, 0.7753, 0.0011], ["Ta", 0.3944, 0.0424, 0.4963], ["Si", 0.207, 0.5159, 0.509], ["O", 0.9288, 0.4869, 0.0459], ["O", 0.0619, 0.8417, 0.5254], ["O", 0.3217, 0.457, 0.4533], ["O", 0.468, 0.4766, 0.7156], ["O", 0.1269, 0.6136, 0.2768], ["N", 0.0669, 0.047, 0.0279], ["O", 0.402, 0.1792, 0.2573], ["O", 0.1983, 0.7714, 0.7088], ["O", 0.0942, 0.0368, 0.7304], ["O", 0.4772, 0.9783, 0.3742], ["Si", 0.4004, 0.3847, 0.8013], ["Si", 0.2704, 0.8039, 0.8264], ["Si", 0.0492, 0.5051, 0.3181], ["Ta", 0.2558, 0.6941, 0.2048], ["O", 0.264, 0.3462, 0.7908], ["O", 0.5525, 0.5185, 0.1099], ["O", 0.793, 0.6473, 0.5534], ["O", 0.9584, 0.8114, 0.1273], ["N", 0.0097, 0.0744, 0.5074], ["O", 0.4151, 0.8696, 0.5539], ["Si", 0.8873, 0.2338, 0.9399], ["Si", 0.7338, 0.3032, 0.5973], ["O", 0.1927, 0.4809, 0.6408], ["O", 0.1723, 0.0346, 0.2457], ["Si", 0.1457, 0.3856, 0.7288], ["O", 0.304, 0.3846, 0.2254], ["Ta", 0.6171, 0.5546, 0.7318], ["Ta", 0.4465, 0.6117, 0.9878], ["O", 0.9731, 0.1938, 0.309], ["O", 0.6548, 0.9272, 0.6508], ["O", 0.0846, 0.2757, 0.6686], ["O", 0.2408, 0.0365, 0.4665]]}, "structure_after_r2scan": {"lattice_angstrom": [[11.363, 0.213, 0.053], [0.213, 11.478, -0.276], [0.053, -0.276, 11.903]], "sites_fractional": [["Ta", 0.6477, 0.8525, 0.0948], ["Si", 0.8626, 0.6733, 0.6782], ["Ta", 0.1862, 0.959, 0.093], ["O", 0.107, 0.4602, 0.4255], ["Si", 0.4736, 0.8844, 0.2629], ["O", 0.618, 0.0967, 0.8176], ["Si", 0.5486, 0.1606, 0.7183], ["O", 0.5918, 0.57, 0.8867], ["O", 0.6559, 0.9651, 0.9813], ["O", 0.048, 0.4542, 0.8031], ["O", 0.025, 0.415, 0.2221], ["Ta", 0.2917, 0.4114, 0.0671], ["O", 0.7753, 0.9296, 0.1821], ["O", 0.9555, 0.2749, 0.0526], ["O", 0.6841, 0.4229, 0.6497], ["O", 0.8439, 0.3607, 0.8794], ["O", 0.7567, 0.3647, 0.2183], ["N", 0.6531, 0.5757, 0.3515], ["Si", 0.9758, 0.927, 0.4742], ["Ta", 0.9882, 0.1348, 0.6644], ["Si", 0.6566, 0.0986, 0.9477], ["Si", 0.797, 0.9179, 0.6478], ["O", 0.8447, 0.8957, 0.5175], ["O", 0.9679, 0.1572, 0.8527], ["O", 0.8264, 0.7606, 0.3108], ["O", 0.5577, 0.7037, 0.6837], ["O", 0.334, 0.6928, 0.8953], ["Si", 0.0024, 0.4024, 0.089], ["Ta", 0.0356, 0.9921, 0.8843], ["O", 0.2022, 0.646, 0.521], ["O", 0.003, 0.6589, 0.6458], ["O", 0.7782, 0.1605, 0.97], ["O", 0.132, 0.4177, 0.0296], ["N", 0.3274, 0.5863, 0.1101], ["O", 0.7626, 0.3086, 0.4659], ["O", 0.912, 0.5444, 0.3656], ["Ta", 0.8121, 0.2496, 0.3217], ["O", 0.9718, 0.9208, 0.334], ["Ta", 0.3644, 0.3134, 0.3548], ["Ta", 0.5028, 0.8626, 0.6753], ["O", 0.4657, 0.0611, 0.6554], ["O", 0.3313, 0.2484, 0.0447], ["O", 0.1794, 0.8851, 0.9015], ["N", 0.4053, 0.4461, 0.9449], ["Ta", 0.9127, 0.5157, 0.8777], ["Ta", 0.4259, 0.1242, 0.1024], ["O", 0.5623, 0.1717, 0.03], ["O", 0.2041, 0.2448, 0.3805], ["O", 0.5292, 0.7553, 0.0254], ["O", 0.7683, 0.75, 0.0258], ["Ta", 0.6197, 0.464, 0.2375], ["O", 0.1733, 0.7926, 0.0956], ["O", 0.503, 0.9712, 0.157], ["O", 0.9206, 0.8887, 0.9259], ["O", 0.7244, 0.1327, 0.2984], ["O", 0.4718, 0.2637, 0.7814], ["O", 0.9698, 0.6688, 0.9295], ["N", 0.3473, 0.8122, 0.2597], ["O", 0.5909, 0.8016, 0.2405], ["O", 0.6388, 0.2026, 0.6245], ["Si", 0.8828, 0.8613, 0.2385], ["O", 0.3867, 0.8733, 0.7901], ["O", 0.8557, 0.0323, 0.698], ["Si", 0.1185, 0.729, 0.6055], ["Ta", 0.1133, 0.1173, 0.3714], ["Ta", 0.7859, 0.6444, 0.4043], ["N", 0.8038, 0.5832, 0.7711], ["O", 0.8401, 0.8085, 0.7194], ["O", 0.3248, 0.0143, 0.0343], ["O", 0.4192, 0.2028, 0.4696], ["O", 0.8633, 0.2556, 0.6488], ["O", 0.5156, 0.3692, 0.3087], ["Si", 0.9062, 0.775, 0.0033], ["Ta", 0.402, 0.0439, 0.4946], ["Si", 0.2101, 0.5048, 0.5075], ["O", 0.9122, 0.4994, 0.0432], ["O", 0.0692, 0.834, 0.5282], ["O", 0.3317, 0.4478, 0.4556], ["O", 0.4637, 0.479, 0.7274], ["O", 0.1177, 0.6248, 0.2795], ["N", 0.071, 0.05, 0.0291], ["O", 0.3972, 0.1752, 0.2475], ["O", 0.1982, 0.7619, 0.7144], ["O", 0.0901, 0.0184, 0.7329], ["O", 0.4847, 0.9753, 0.3723], ["Si", 0.4031, 0.3881, 0.8112], ["Si", 0.2726, 0.7985, 0.8273], ["Si", 0.0456, 0.5147, 0.3191], ["Ta", 0.245, 0.7024, 0.2026], ["O", 0.2653, 0.3574, 0.7956], ["O", 0.5607, 0.5332, 0.1132], ["O", 0.7838, 0.6544, 0.5635], ["O", 0.9579, 0.8039, 0.1307], ["N", 0.014, 0.0675, 0.5082], ["O", 0.4187, 0.8689, 0.5496], ["Si", 0.8844, 0.2414, 0.9377], ["Si", 0.7379, 0.2983, 0.6009], ["O", 0.1838, 0.4604, 0.6288], ["O", 0.1694, 0.0285, 0.242], ["Si", 0.147, 0.3793, 0.7266], ["O", 0.2982, 0.3886, 0.2249], ["Ta", 0.6139, 0.5552, 0.7359], ["Ta", 0.4513, 0.6126, 0.994], ["O", 0.9733, 0.1914, 0.3155], ["O", 0.6551, 0.9202, 0.6467], ["O", 0.0985, 0.2574, 0.6769], ["O", 0.247, 0.0379, 0.4639]]}, "run_times": ["r²SCAN and HSE06 on the channel's crystal in our DFT code (4 atoms): 11 s on 16 vCPUs (Intel Xeon).", "melt, quench and vibrations of the glass with PET-MAD, 6 runs (107 atoms): 2,102 to 2,209 s each on 4 vCPUs (AMD EPYC).", "r²SCAN relaxation of the glass in our DFT code, 6 runs (107 atoms): 176 to 230 s each on 16 vCPUs (AMD EPYC, Intel Xeon).", "levels of the glass in our DFT code, once with HSE06 and twice with dielectric-dependent PBE0, 6 runs (107 atoms): 232 to 495 s each on 16 vCPUs (AMD EPYC, Intel Xeon).", "melt and quench of the insulator on the channel with PET-MAD, 10 runs (290 atoms): 1,155 to 1,581 s each on 16 vCPUs (AMD EPYC).", "r²SCAN relaxation of the stack in our DFT code, 10 runs (380 atoms): 465 to 951 s each on 16 vCPUs (AMD EPYC, Intel Xeon)."]}